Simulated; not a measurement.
{"formula": "ZrS2", "space_group": "P-3m1", "property": "point defect", "of": {"defect": "Nb on Zr's site"}, "method": {"name": "HSE06 supercell at one k-point, with the atoms held where r²SCAN+rVV10 left them after a search in PBEsol, and corrected for its size", "program": "VASP 6.6.1, with our DFT code for the band gap and the permittivities, and pydefect 0.10.1 for the correction"}, "notes": ["Charges from +1 to −1 were calculated, in a supercell of 54 atoms whose images lie 11.0 Å apart. There, at one mean-value k-point, away from Γ, VASP relaxed ten defect structures with PBEsol, and then, with r²SCAN+rVV10, the best at each charge that the defect held. A relaxation stops, often at its first step in the second functional, once it is predicted to gain under 4 meV more in the first or 8 meV in the second, and that gain is counted. One that runs out of steps may have up to 50 meV left. The size correction (after Kumagai and Oba) uses a static permittivity of 6 to 43 by axis.", "VASP then ran HSE06 on four of the defect's structures and on the perfect cell, with the atoms held. Those are the states that were stable in r²SCAN or might become so, with any other spin that lay lowest in PBEsol but that neither of the two could hold, and the hybrid hasn't tested any other charge. The valence-band top is the perfect cell's highest level, moved by r²SCAN's step from its k-point to the true top, and the gap of 1.7 eV is HSE06's by our DFT code.", "Where Nb has a partly filled d or f shell, its levels are less sure, since its structures and spins come from semilocal functionals, and a hybrid too can misplace such a shell.", "Each charge's spin was chosen at a k-point that splits degenerate levels, and in PBEsol unless another came close there, so a higher one may be the true one. Only the nearest neighbours are listed, so longer bonds may be left out.", "The remaining notes are on the crystal's structure and ground state.", "A crystal with this formula and space group has been made, but this one began from another, predicted structure, and needn't have the same arrangement of atoms.", "The gap in r²SCAN+rVV10 is typically 20 to 30% too narrow, by our tests."], "structure": {"cell": {"a": 3.674, "c": 5.862}, "sites": [["Zr", "1a", 0, 0, 0], ["S", "2d", "1/3", "2/3", 0.2461]], "relaxed_in": "r²SCAN+rVV10", "starting_structure": "a guess, made by putting other elements into another crystal's structure, and relaxing or resizing it with learned potentials"}, "values": {"host_band_gap_eV": 1.68, "stable_charges": [1, 0, -1], "transition_levels": [{"charges": "+1/0", "above_valence_band_eV": 0.91, "below_conduction_band_eV": 0.76}, {"charges": "0/-1", "above_valence_band_eV": 1.48, "below_conduction_band_eV": 0.19}]}, "ground_state": {"method": "r²SCAN+rVV10", "program": "our DFT code", "energy_above_hull_meV_per_atom": 0, "magnetic_order": "none"}, "notes_on_the_results": {"notes": ["As the Fermi level rises through the gap, the defect's charge goes from +1 to 0, then −1. (+1/0) lies 0.91 eV above the valence-band top and 0.76 eV below the conduction-band bottom. (0/−1) lies 1.48 eV above the valence-band top and 0.19 eV below the conduction-band bottom.", "Counting from the valence-band top, the study from r²SCAN+rVV10's energies, in the same gap, has (+1/0) at 1.01 eV; (0/−1) unsettled at 1.44 eV. That study's energy at a charge of 0 isn't plain r²SCAN's, whose self-interaction tends to spread a carrier. The trapped electron's energy is taken from its orbital, as calculated in the same structure without that carrier.", "At a charge of +1, it has 6 S at 2.49 Å, where Zr had 6 S at 2.57 Å. At a charge of 0, with one unpaired electron and 81% of the atoms' spin on one Nb, it has 6 S at 2.47 to 2.53 Å, where Zr had 6 S at 2.57 Å. At a charge of −1, with two unpaired electrons and 77% of the atoms' spin on one Nb, it has 6 S at 2.53 to 2.57 Å, where Zr had 6 S at 2.57 Å.", "With self-interaction taken out, the study in r²SCAN traps an electron 0.67 eV from the conduction-band bottom, at a charge of 0. Methods can differ by half an eV or more on such a carrier, even on one structure.", "The remaining notes are on the crystal's structure and ground state.", "The crystal's relaxation began in space group P-3m1 with 9 atoms in the primitive cell, and ended within 0.03 Å of a smaller cell in that group."], "on_the_method": {"known_error": "Twenty donors' levels were 0.13 eV from measured ones on average, but the eight deeper than 0.1 eV were 0.3 off and the worst 1.2."}}, "run_times": {"this_property": ["Our DFT code, r²SCAN single point, 2 runs (3 atoms): 3 s (144 k-points) and 4 s (700 k-points) on 4 vCPUs (AMD EPYC).", "Our DFT code, r²SCAN single point with band energies, 2 runs (3 atoms, 144 k-points): 4 s (bands at 41 k-points) and 6 s (bands at 127 k-points) on 4 vCPUs (AMD EPYC).", "Our DFT code, HSE06 single point with band energies (3 atoms, 288 k-points, bands at 3 k-points): 15 s on 16 vCPUs (Intel Xeon).", "Our DFT code, r²SCAN single point with band energies (3 atoms, 288 k-points, bands at 4 k-points): 4 s on 4 vCPUs (Intel Xeon).", "Our DFT code, r²SCAN DFPT Γ-point phonons, permittivity and Born charges with their ground state (3 atoms, 288 k-points, further k-points of its own for the field's response): 17 s on 4 vCPUs (Intel Xeon).", "pydefect, finite-size charge corrections, 17 runs: 2 to 4 s each on 4 vCPUs, summing to 40 s.", "Its runs, timed or not, include those on the perfect crystal, and the semilocal search for the defect's structures."]}}